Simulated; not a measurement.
{"formula": "Ca3Se2S", "space_group": "Immm", "property": "large polarons", "method": {"name": "r²SCAN+rVV10, by Fröhlich's model and Feynman's solution of it, from the band masses, the Born charges and the vibrations at Γ, with the response to a field in r²SCAN", "program": "dft", "known_error": "In our tests on six simple semiconductors and halides, the electrons' coupling lay within 20% of the value that follows from measurements in five (listed by Devreese, arXiv:cond-mat/0004497) and was half of it in CuCl (whose measured phonon we took from memory), and holes, edges of d or f bands and compounds of Pb, Bi or Po weren't tested."}, "notes": ["Spin–orbit coupling is left out. Where an edge is made of the levels of Se, other than s levels, it can change that carrier's mass severalfold, and the other values change with the mass.", "Masses are in electron masses, at the polar phonons' energy from each band edge, and α is the Fröhlich coupling. The model leaves out short-range forces, which can trap a carrier whatever its α.", "Here k is in the reciprocal vectors of the cell that is given.", "The remaining notes are on the crystal's structure and ground state.", "The gap in r²SCAN+rVV10 is typically 20 to 30% too narrow, by our tests."], "values": {"electron_frohlich_coupling": null, "electron_polaron_binding_meV": null, "electron_polaron_mass_m_e": null, "hole_frohlich_coupling": 1.66, "hole_polaron_binding_meV": 62, "hole_polaron_mass_m_e": 0.88, "mean_longitudinal_polar_phonon_meV": 36}, "structure": {"cell": {"a": 4.118, "b": 5.836, "c": 12.373}, "sites": [["Ca", "2a", 0, 0, 0], ["Ca", "4i", 0, 0, 0.3394], ["Se", "4j", 0.5, 0, 0.1677], ["S", "2d", 0.5, 0, 0.5]], "relaxed_in": "r²SCAN+rVV10", "starting_structure": "a calculated one from the Alexandria database"}, "ground_state": {"method": "r²SCAN+rVV10", "program": "dft", "energy_above_hull_meV_per_atom": 8, "magnetic_order": "none"}, "notes_on_the_results": {"notes": ["ε∞ is 4.95 and ε₀ is 10.8, and 1/ε∞ − 1/ε₀, as a mean over directions, is 0.110. The longitudinal polar modes that screen most lie at about 38 meV.", "Electrons, at the zone-boundary point k = (0.5, 0, 0.5): the conductivity mass is 0.40, and α uses ⟨√m⟩² = 0.45. Summed over the polar modes, α is 1.42, and with a mean phonon of 36 meV the length √(ħ/2mω) is 15.3 Å. The polaron is bound by 52.8 meV, and its mass is 0.54. With the band's anisotropy, the coupling adds to the polaron's mass, to first order, as α = 1.62 would in a round band. By direction and band, the masses run from about 0.30 to 1.4 or more, so one mass stands for them only roughly. None of these numbers for the electrons counts as a value, since in r²SCAN+rVV10 another valley at the zone-boundary point k = (0, 0, 1), or a flat stretch of the band, lies within 0.05 eV of their edge, and the model leaves that out.", "Holes, at Γ: the conductivity mass is 0.62, and α uses ⟨√m⟩² = 0.60. Summed over the polar modes, α is 1.66, and with a mean phonon of 36 meV the length √(ħ/2mω) is 13.2 Å. The polaron is bound by 61.6 meV, and its mass is 0.88. With the band's anisotropy, the coupling adds to the polaron's mass, to first order, as α = 1.86 would in a round band. By direction and band, the masses run from about 0.25 to 1.1 or more, so one mass stands for them only roughly.", "Each band within 0.12 eV of an edge is calculated out to 0.4 Å⁻¹ from it, and interpolated smoothly between the calculated directions. The conductivity mass is from the carriers' mean squared speed in those bands, by Boltzmann's weights. Their kT is set to two fifths of the phonons' energy, so that a parabolic band's current would be carried at that energy.", "For the coupling and the range of masses, a band is taken as a parabola in each direction, which understates α and the polaron's mass where it flattens further out. Where it doesn't reach the phonons' energy, the parabola is fitted where it comes nearest to that, and is rough. In the coupling, a split-off band counts by its Boltzmann factor at 300 K, or is left out if it's over 0.04 eV away and flat in some direction. A polaron's mass is the conductivity mass times the factor that Feynman's whole solution gives for the ellipsoid that best fits its band."]}, "run_times": {"this_property": ["r²SCAN+rVV10 finite-difference Γ-point phonons with their ground state (6 atoms, 64 k-points): 19 s on 16 vCPUs (AMD EPYC).", "r²SCAN DFPT permittivity and Born charges with their ground state (6 atoms, 64 k-points, further k-points of its own for the field's response): 30 s on 4 vCPUs (AMD EPYC).", "r²SCAN+rVV10 single point with band energies, 4 runs (6 atoms, 64 k-points): from 6 s (bands at 4 k-points) to 13 s (bands at 98 k-points) on 4 vCPUs (AMD EPYC), summing to 35 s.", "Together these used 9.4 vCPU-minutes."]}}